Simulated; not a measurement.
{"formula": "PbSe", "space_group": "Fm-3m", "property": "the electronic and static permittivities, Born charges and optical vibrations at Γ", "method": {"name": "the dielectric response, starting from the crystal as relaxed in r²SCAN", "program": "our DFT code", "run_in": "r²SCAN", "as_run": ["Our DFT code calculated the response to a field and the vibrations at Γ by perturbation theory in r²SCAN, for the relaxed crystal."], "by_quantity": ["birefringence: r²SCAN, of the electrons alone, at long wavelengths; in size", "refractive index: r²SCAN, of the electrons alone, at long wavelengths"], "in_general": "Perturbation theory gives the electronic permittivity and, except in most magnets, the Born charges. Where it can't take the ground state's functional, another stands in. Harmonic vibrations give the ions' part. Against measurements, r²SCAN's electronic permittivity was typically 5% off (HSE06's 2%), at worst 31% high or 66% low, and the top frequency 3%. Across 120 crystals, r²SCAN's static permittivity was typically 4% off below 20, and 21% above. Our DFT code gives the electrons' response and force constants. A repeat uses VASP. Our own scripts take slopes where runs give only forces or Berry phases, impose symmetry and sum rules, find the modes, and apply Gonze and Lee's formulas."}, "notes": ["Our DFT code calculated the response to a field and the vibrations at Γ by perturbation theory in r²SCAN, for the relaxed crystal."], "caution": "Some of these results are doubtful; see the notes after them.", "values": {"electronic_permittivity": 17.09, "static_permittivity": 412.4, "refractive_index": 4.134, "birefringence": 0, "lowest_optical_vibration_at_Γ_in_cm⁻¹": 29, "highest_vibration_at_Γ_without_the_longitudinal_shift_in_cm⁻¹": 29, "highest_vibration_at_Γ_with_the_longitudinal_shift_in_cm⁻¹": 145}, "structure": {"cell": {"a": 6.177}, "sites": [["Pb", "4a", 0, 0, 0], ["Se", "4b", 0.5, 0.5, 0.5]], "relaxed_in": "r²SCAN", "starting_structure": "a measured one from the Crystallography Open Database"}, "notes_on_the_results": {"notes": ["Electronic permittivity ε∞, with the ions held: 17.09. Well below the gap and above the vibrations, the mean gives a refractive index of 4.134. In r²SCAN, whose gaps are usually too narrow, the least direct gap is only 0.66 eV, and spin–orbit coupling is left out, so the index and the figures that follow from it may be far off.", "Born charges in e, as means over directions: Pb +4.84, Se −4.84.", "Static permittivity, with the ions free and the cell held: 412. The ions' part comes from the vibration at 29 cm⁻¹, whose kinetic energy is 72% Se and 28% Pb.", "Optical vibrations at Γ, without the longitudinal shift, in cm⁻¹: 29* (×3). Those marked * are infrared-active. With the field that a long polar wave brings, the highest frequency in any direction is 145 cm⁻¹."], "on_the_method": {"caveats": ["In r²SCAN, whose gaps are usually too narrow, the least direct gap is only 0.66 eV, and spin–orbit coupling is left out, so the index and the figures that follow from it may be far off."]}}, "run_times": {"this_calculation": ["Our DFT code, r²SCAN DFPT Γ-point phonons, permittivity and Born charges with their ground state (2 atoms, 9×9×9 k-mesh, 10×10×10 k-mesh for the field's response in a reduced basis): 49 s on 4 vCPUs (Intel Xeon).", "Our DFT code, r²SCAN DFPT Γ-point phonons with their ground state (2 atoms, 14×14×14 k-mesh): 11 s on 16 vCPUs (Intel Xeon).", "Together these used 6.2 vCPU-minutes."]}}